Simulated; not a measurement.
{"formula": "Lu2PuO6", "space_group": "Immm", "property": "Bader charges", "method": {"name": "r²SCAN+U (U = 1 eV on Pu), with Bader's analysis of the density", "program": "our DFT code", "known_error": "In our tests on over 100 crystals, our DFT code's and VASP's mean charges of an element differed by 0.01 e in the median, and by about 0.3 e at most, in perchlorates, where our DFT code's match a calculation with all the electrons."}, "notes": ["A Bader charge is not an oxidation state: in a salt it's usually smaller, and in an alloy it also counts how the atoms share the space.", "Our own script averages the atoms' charges, and gives any maximum of the density on a bond between two like atoms of a non-metal or metalloid to those atoms.", "The values leave out spin–orbit coupling.", "The remaining notes are on the crystal's structure and ground state.", "With spin–orbit coupling a gap in r²SCAN+U is usually too narrow, so it needn't be nearer the real one than the gap without.", "r²SCAN+U can choose the wrong magnetic order, or give one to a crystal that really has none."], "caution": "The crystal's structure or ground state is in some doubt; see the notes after the results.", "structure": {"cell": {"a": 3.818, "b": 5.253, "c": 10.784}, "sites": [["Lu", "4i", 0, 0, 0.3354], ["Pu", "2a", 0, 0, 0], ["O", "4h", 0, 0.2639, 0.5], ["O", "8l", 0, 0.2449, 0.1586]], "relaxed_in": "r²SCAN+U (U = 1 eV on Pu)", "starting_structure": "a guess, made by putting other elements into a structure that a learned potential had relaxed, and scaling its cell"}, "values": {"mean_charges_e": {"Lu": 2.26, "Pu": 2.7, "O": -1.2}, "mean_basin_volumes_Å3": {"Lu": 11.3, "Pu": 13.4, "O": 12.0}}, "ground_state": {"method": "r²SCAN+U", "program": "our DFT code", "energy_above_hull_meV_per_atom": 63, "magnetic_order": "antiferromagnetic"}, "notes_on_the_results": {"notes": ["The remaining notes are on the crystal's structure and ground state.", "The ground state's moments on plutonium are the spins alone, without the orbital moments that spin–orbit coupling brings. The real moments on plutonium, and their order, may be quite different, or they may vanish."]}, "run_times": {"this_property": ["Our DFT code, r²SCAN+U single point with Bader charges (18 atoms, 240 k-points, spin-polarised): 67 s on 16 vCPUs (Intel Xeon)."]}}